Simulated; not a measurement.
{"formula": "Rb2CO3", "space_group": "P2_1/c", "property": "lattice thermal conductivity", "of": {"temperature_K": 300}, "method": {"name": "the phonons' Boltzmann equation with three-phonon, four-phonon and isotope scattering, and wave-like tunnelling between branches, on forces from r²SCAN", "program": "The DFT code, phono3py 4.13 and FourPhonon 1.3, with our own scripts for the force constants", "known_error": "In our tests near 300 K, some in PBEsol, crystals that were too anharmonic for this method or had imaginary modes came out at 0.3 to 4 times the measured value."}, "notes": ["An element's sites are numbered in the order in which the structure lists them.", "Wavevectors q are in the reciprocal axes of the conventional cell.", "The remaining notes are on the crystal's structure and ground state.", "The gap in r²SCAN is typically 20 to 30% too narrow, by our tests."], "caution": "Some of these results are doubtful; see the notes after them.", "structure": {"cell": {"a": 5.866, "b": 10.044, "c": 7.399, "beta": 98.32}, "sites": [["Rb", "4e", 0.2371, 0.2258, 0.474], ["Rb", "4e", 0.2596, 0.5824, 0.3102], ["C", "4e", 0.2521, 0.5823, 0.7401], ["O", "4e", 0.089, 0.6332, 0.8177], ["O", "4e", 0.2379, 0.0397, 0.1826], ["O", "4e", 0.4301, 0.6528, 0.7164]], "relaxed_in": "r²SCAN", "starting_structure": "a measured one from the Crystallography Open Database"}, "values": {"conductivity_W_per_m_K": null}, "ground_state": {"method": "r²SCAN", "program": "dft", "energy_above_hull_meV_per_atom": 0, "magnetic_order": "none"}, "notes_on_the_results": {"notes": ["The conductivity isn't settled, since the calculation gives its phonons a mean width of 48.3% of their frequencies, counting none as over 100%, which is too wide for the method, whose limit is 8%. That width may be the method's error, since the crystal has stiff bonds, with phonons up to 1486 cm⁻¹, and where such bonds swing, as in a molecular ion, this method can overstate four-phonon scattering. Without four-phonon scattering, whose calculated rates are unsure once they are so high, the mean width would be 7.2%. The fitted force constants give no imaginary phonon.", "The solution itself came to 0.41 W/(m K), as a mean over directions. That and the figures below may be far off, and count as no values. In our tests, crystals that were too anharmonic mostly came out at 0.4 to 0.9 times their measured conductivities, but CuI at 4 times. The force constants were fitted to the forces in 70 randomly displaced supercells, with Born charges found by perturbation theory with r²SCAN.", "By direction, the solution came to 0.50 W/(m K) along a, 0.47 along b and 0.31 along c, and its principal values are 0.24, 0.47 and 0.54. The lowest lies 21° from the normal to a and b.", "The heat capacity is 1.68 MJ/(m³ K). In displacements as large as classical thermal motion's, the cubic forces are 15% of the harmonic ones. The strongest bonds set that figure, which says little of a loosely held atom. Over all the modes, most of which carry little heat, the phonons' widths are on average 48.3% of their frequencies, and would be 7.2% without four-phonon scattering. Four-phonon collisions make 71% of the scattering of those that carry the heat.", "Half of the heat is carried by phonons below 29 cm⁻¹, and nine tenths below 111, in a spectrum that reaches 1486 and whose widest gap runs from 217 to 678. Half is carried by free paths of over 1.5 nm, in modes that hold 0.55% of the heat capacity. Half is carried by phonons that are faster than 1.7 km/s, and half by those that live longer than 1.1 ps. These medians follow whichever modes still carry the heat, so more scattering can raise them. Those figures are of the mean over directions. In the worst one, half of the heat is carried by modes that hold 0.63% of the heat capacity, and the carriers' velocities have a median component that way of 0.93 km/s, and their lifetimes a median of 0.66 ps. In the best, those are 0.16%, 2.0 km/s and 1.2 ps.", "By frequency, in steps of 20 cm⁻¹ from zero, the shares of the heat are 34, 33, 10, 7, 5, 2, 0, 1, 1 and 4%, with 3% above 200. By branch, counted from the lowest at each wavevector, the first 6 carry 18, 30, 23, 2, 2 and 1%, and the other 66 together 24%.", "These are the 8 modes with the largest shares of the heat on this mesh of 245 wavevectors, each with its number of equivalent wavevectors, its frequency, speed and lifetime, and their joint share: branch 3 at q = (0, 0, 1/7), ×2, 16 cm⁻¹, 3.1 km/s, 4.2 ps, 6.8%; branch 2 at q = (1/7, 0, 0), ×2, 19 cm⁻¹, 2.3 km/s, 5.2 ps, 6.0%; branch 2 at q = (0, 1/5, 0), ×2, 17 cm⁻¹, 2.5 km/s, 4.7 ps, 5.2%; branch 3 at q = (1/7, 0, 0), ×2, 33 cm⁻¹, 4.1 km/s, 1.2 ps, 4.7%; branch 2 at q = (1/7, 0, −1/7), ×2, 24 cm⁻¹, 2.4 km/s, 4.2 ps, 4.5%; branch 1 at q = (0, 1/5, 1/7), ×4, 10 cm⁻¹, 1.4 km/s, 4.0 ps, 2.4%; branch 2 at q = (0, 0, 1/7), ×2, 12 cm⁻¹, 1.9 km/s, 4.0 ps, 2.4%; branch 2 at q = (1/7, 1/5, −1/7), ×4, 26 cm⁻¹, 2.1 km/s, 1.4 ps, 2.1%. The modes nearest Γ also stand for the longer waves that the mesh misses, so their shares, and those of the lowest frequencies, depend on the mesh. The four-phonon rates are sampled at random, so the lifetime and share of a mode that is scattered mostly that way can be far off.", "It would be 71% higher without four-phonon scattering, the same with one isotope of each element, and the same by relaxation times, which treat every collision as resisting the flow. Tunnelling between modes gives 82% of it, or 0.34 W/(m K), which is left out of the shares of the heat above. Our own correction for the longest sound waves, which phono3py's mesh samples poorly, gives 4% of the conductivity. In grains of 100 nm, whose walls scatter every phonon, it is 0.41 W/(m K), or 100% as much. That includes 0.34 W/(m K) of tunnelling, which was calculated again with the walls' scattering added to the modes' widths. Of the heat in those grains, tunnelling aside, half is carried below 31 cm⁻¹ and nine tenths below 119, and the lowest three branches carry 69%. With tunnelling, the conductivity within such a grain is 0.49 W/(m K) along a, 0.46 along b and 0.31 along c. Tunnelling isn't calculated again for the mean values without four-phonon scattering and with one isotope of each element, but is held at 0.34 W/(m K).", "By the fitted force constants, the lowest optical mode at Γ is 49 cm⁻¹, with 75% of its kinetic energy on Rb (71% on Rb1) and 23% on O (11% on O3 and 10% on O1); and the lowest mode of the waves that double the cell, at q = (0, 1/2, 1/2), is 23 cm⁻¹, with 81% of its kinetic energy on Rb (57% on Rb2 and 25% on Rb1) and 15% on O. Under 40 cm⁻¹ the fit can be off by tens of cm⁻¹, and can hide a weak instability. A mode can be low because its atoms are heavy, so these shares needn't show which atom is held most loosely.", "At 300 K its phonons are strongly damped. Heat then also shifts their frequencies, which is left out, and can change the value by a third or more. The widths and the four-phonon share may be too high, and the conductivity too low, since the crystal has stiff bonds, with phonons up to 1486 cm⁻¹, and where such bonds swing, as in a molecular ion, this method can overstate four-phonon scattering.", "A separate calculation of its harmonic spectrum, by frozen waves, found no imaginary mode at its own wavevectors."]}, "run_times": {"this_property": ["Drawing of randomly displaced supercells: 2 s on 4 vCPUs (AMD EPYC).", "r²SCAN single point, 74 runs: from 8 s (72 atoms, 3 k-points) to 35 s (120 atoms, 6 k-points) on 16 vCPUs, summing to 23 min.", "r²SCAN DFPT permittivity and Born charges with their ground state (24 atoms, 24 k-points, further k-points of its own for the field's response): 24 s on 16 vCPUs (AMD EPYC).", "phono3py and FourPhonon, phonon Boltzmann transport with three-phonon scattering and randomly sampled four-phonon processes, after a fit of force constants to given forces (24 atoms, 245 three-phonon q-points): 6.3 min on 16 vCPUs (AMD EPYC).", "Together these used 7.8 vCPU-hours."]}}